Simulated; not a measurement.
{"property": "adsorption energy", "adsorbate": "Si2H6", "adsorbate_name": "disilane", "adsorbate_formula": "H6Si2", "surface": "bare Ru(0001)", "series": ["Adsorption of Si2H6 on the close-packed faces of bare metals, changing the metal", "Adsorption of Si2H6 on the metals, nitrides and oxides that meet in selective deposition, changing the surface", "Adsorption of Si2H6 on Ru(0001), changing how the surface is ended"], "definition": "The energy of the slab with one adsorbate, less those of the relaxed clean slab and the free adsorbate, so that a negative one means binding. It has no zero-point, thermal or spin–orbit term.", "method": "Plane-wave PAW DFT, with a dipole correction and Gaussian smearing of 0.2 eV, extrapolated to none. r²SCAN+rVV10 relaxed the slabs at a cutoff of 570 eV with a shifted 2×2 mesh, and their energies are single points with a shifted 3×3 mesh. rev-vdW-DF2, vdW-DF2 and RPBE each relaxed the lowest structure and its references again, with no search of its own (so a looser form may be lower in it) and with the slab scaled to its own lattice, at 510 eV (570 for vdW-DF2). The free adsorbate is in a box, at Γ with 0.01 eV of smearing. The DFT code's cutoffs are the middle of a smooth edge, and its single points have its search for lower electronic states. The slab's runs have no spin.", "slab": "The slab was cut from the bulk crystal, with 4 atomic layers. The lowest 2 are held at the bulk's places. Its cell has 64 Ru, and one adsorbate on one side, which is 0.99 per nm².", "search": "The learned potential PET-MAD with D3 and another learned potential proposed poses from 240 starts and 48 further moves. DFT took a few steps in 6 trials, and went on to relax 4. The search was for the whole molecule, and didn't look for its reactions, whose products may lie much lower. Starts were put in contact, so a barrier may lie between the gas and a structure here.", "known_errors": "Against 21 measured energies of atoms, CH₃, CO and NO on late transition metals, most at a higher coverage than ours, r²SCAN+rVV10 failed our check. It missed them by 0.55 eV on average (23% of their mean), always binding too strongly, and changes between like cases by 0.14 eV (38%). The other methods' errors in the energies were 20% in rev-vdW-DF2, 8% in vdW-DF2 and 8% in RPBE. For CO and NO alone r²SCAN+rVV10's error was 51%, and it put CO on another site on 4 of 5 metals where it is measured on top. None of those adsorbates had Si. Against the RPA on its own structures, on Cu, Ru, Mo and TiN, r²SCAN+rVV10 bound molecules more strongly by 0.42 eV on average (44%, in 38 cases), and atoms and radicals by 0.45 eV (12%, in 17). rev-vdW-DF2 did so by 21% and 13%. In 70 random cases, two searches that were at least as thorough as this one differed by over 0.05 eV in five (by up to 1.2 eV, or about 50%), and in a sixth only one of them found a minimum with the molecule whole. So a lower structure is missed in a few per cent or more. In 25 cases, 1.3 to 2 times the area moved the energy by 0.02 eV on average (1%), and 0.19 at most. On ten metallic faces two more held layers moved CO's and O's energies by 0.06 eV on average (2%), and by 0.13 at most.", "outcome": "No start stayed whole when DFT relaxed it, even one that began with no bond to the surface, so there is no value for the whole adsorbate. The rest is for the lowest product of those starts or of the same at other sites, which needn't be the lowest that there is.", "energy_of_that_product_eV": {"r²SCAN+rVV10": -6.17, "rev-vdW-DF2": -5.52, "vdW-DF2": null, "RPBE": -4.35}, "why_null": {"vdW-DF2": "It didn't keep this form in that functional. It is split into 2 × SiH2 (bonded to the surface's Ru) and 2 × H (bonded to the surface's Ru). Within the adsorbate 2 Si–H and 1 Si–Si bonds opened."}, "agreement": "The 3 functionals agree on the sign. They span 1.82 eV, or 29% of r²SCAN+rVV10's value.", "in_r²SCAN+rVV10": {"geometry": {"about": "A bond here is a distance within 0.4 Å of the sum of two covalent radii, or 0.3 Å with H.", "binding": "It is split into H2Si2 (bonded to the surface's Ru) and 4 × H (bonded to the surface's Ru). Within the adsorbate 4 Si–H bonds opened.", "bonds_to_the_surface": {"adsorbate Si (which had bonds to 3 H and 1 Si) to surface Ru": {"ang": [2.33, 2.33, 2.34, 2.36, 2.36, 2.37], "bond_index_ICOBI": [0.47, 0.46, 0.54, 0.6, 0.52, 0.58]}, "adsorbate H (which had bonds to 1 Si) to surface Ru": {"ang": [1.67, 1.67, 1.78, 1.8, 1.9, 1.93, 1.96, 2.01], "bond_index_ICOBI": [0.39, 0.39, 0.29, 0.28, 0.22, 0.21, 0.19, 0.16]}}, "height_of_its_lowest_Si_over_the_outermost_Ru_ang": 1.76, "its_most_changed_bonds_free_and_adsorbed_ang": {"Si–Si": [[2.335, 2.859]], "Si–H": [[1.485, 1.487], [1.485, 1.486]]}, "largest_move_in_the_slab_but_for_H_ang": {"Ru": 0.12}, "shortest_distance_to_its_periodic_images_ang": 4.71}, "rVV10's_term_within_the_whole_eV": -0.57, "bader_charges_e": {"warning": "Some basins in these runs were ill defined or lay off the nuclei, so these charges are less sure than usual.", "net_on_the_adsorbate's_atoms": 0.49, "at_its_closest_bonds_before_and_after": {"adsorbate Si (which had bonds to 3 H and 1 Si)": [2.05, 1.46], "adsorbate H (which had bonds to 1 Si)": [-0.68, -0.3], "surface Ru": [-0.06, -0.19]}}, "dipole_of_the_free_adsorbate_debye": 0.0, "work_function_clean_and_covered_eV": [5.15, 4.76], "d_band_centre_of_the_clean_site_from_the_fermi_level_eV": {"Ru": -1.59}, "other_relaxed_structures": [{"binding": "It is split into H2Si2 (bonded to the surface's Ru) and 4 × H (bonded to the surface's Ru). Within the adsorbate 4 Si–H bonds opened.", "energy_from_the_same_zero_eV": -6.01}], "structure": {"about": "In Å, from the slab's nearest atom, with z along the outward normal.", "cell_ang": [[10.788, 0.0, 0.0], [-5.394, 9.343, 0.0], [0.0, 0.0, 27.0]], "adsorbate": ["Si 1.36 0.79 1.72", "H 1.30 0.86 3.21", "H 0.16 3.22 1.04", "H -0.28 -0.10 1.65", "Si 4.22 0.84 1.72", "H 4.15 3.94 1.07", "H 5.80 -0.15 1.64", "H 4.25 0.90 3.20"], "nearest_atoms_of_the_slab": ["Ru 0.00 0.00 0.00", "Ru 5.54 0.01 0.00", "Ru 1.41 2.45 0.03", "Ru 4.14 2.47 0.02", "Ru 0.08 4.78 -0.05", "Ru 5.49 4.76 -0.05", "Ru 2.76 4.74 -0.06", "Ru -1.32 2.41 -0.05", "Ru 2.78 0.02 0.04", "Ru -2.62 0.08 -0.08", "Ru 6.83 -2.30 -0.08", "Ru -1.29 -2.29 -0.08", "Ru 0.08 3.17 -2.12", "Ru 4.12 -2.31 -0.08", "Ru 6.85 2.41 -0.07", "Ru 1.43 -2.30 -0.07", "Ru -2.63 4.74 -0.08", "Ru 5.48 3.17 -2.12", "Ru 4.12 5.51 -2.11", "Ru 2.77 3.17 -2.14", "Ru 4.12 0.85 -2.14", "Ru 1.44 0.85 -2.13"]}}, "as_the_other_functionals_relaxed_it": {"rev-vdW-DF2": {"lattice_longer_by_percent": 0.5, "bond_from_its_Si_to_Ru_ang": 2.34}, "RPBE": {"lattice_longer_by_percent": 1.4, "bond_from_its_Si_to_Ru_ang": 2.35}}, "orbital_levels_from_the_vacuum_eV": {"about": "An empty level within 1.2 eV of the vacuum is left out.", "r²SCAN+rVV10": {"free_adsorbate": {"highest_filled": -7.5}}}, "runs_below": "They are those on the slab with its adsorbate, and any that ran out of memory. The references' had like inputs, and are left out with their warnings. The first steps were stopped after six on purpose, which the DFT code can call a failure.", "run_times": ["relaxations with a learned potential, and not DFT (72 atoms): 37 s on one shared H100.", "search for poses with the learned potential PET-MAD-S 1.6.0 and D3 (72 atoms): 639 s on 16 vCPUs (AMD EPYC).", "r²SCAN+rVV10 first steps from several poses in the DFT code, 2 runs (72 atoms): 326 to 399 s each on 8 vCPUs (AMD EPYC).", "r²SCAN+rVV10 relaxation, 3 runs (72 atoms): 65 to 630 s each on 8 vCPUs (AMD EPYC).", "r²SCAN+rVV10 single point, 2 runs (72 atoms): 357 to 901 s each on 8 vCPUs (AMD EPYC).", "rev-vdW-DF2 relaxation (72 atoms): 230 s on 8 vCPUs (AMD EPYC).", "rev-vdW-DF2 single point (72 atoms): 125 s on 8 vCPUs (AMD EPYC).", "vdW-DF2 relaxation (72 atoms): 184 s on 8 vCPUs (AMD EPYC).", "vdW-DF2 single point (72 atoms): 142 s on 8 vCPUs (AMD EPYC).", "RPBE relaxation (72 atoms): 110 s on 8 vCPUs (AMD EPYC).", "RPBE single point (72 atoms): 99 s on 8 vCPUs (AMD EPYC)."]}